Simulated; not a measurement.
{"formula": "Ca2YAg", "space_group": "P4mm", "property": "plasma frequency and Fermi velocity", "method": {"name": "r²SCAN", "program": "The DFT code and BoltzTraP2 26.3.1", "known_error": "In our tests on 28 metals, its plasma frequencies missed the measured ones by 13% in the median and were mostly too high, most of all in the magnets Fe and FeSn, at 1.7 and 2.6 times the measured."}, "notes": ["BoltzTraP2 interpolated the bands from 164 irreducible k-points. The sums over the Fermi surface are at 300 K, without spin–orbit coupling. The plasma frequency is Drude's, unscreened. All electrons are taken to have one mean free path λ, which isn't calculated. Correlations that make electrons heavier are left out.", "These are the figures of the magnetic order that is given, and can change much with that order.", "The remaining notes are on the crystal's structure and ground state.", "r²SCAN can give a metal moments that are too large, or that the real one lacks, and can choose the wrong order."], "caution": "The crystal's structure or ground state is in some doubt; see the notes after the results.", "values": {"plasma_frequency_eV": 2.92, "rms_fermi_velocity_1e5_m_per_s": 4.31, "resistivity_times_mean_free_path_1e-16_ohm_m2": 26.4, "lowest_plasma_frequency_eV": 2.76, "highest_plasma_frequency_eV": 2.99, "resistivity_times_mean_free_path_along_best_axis_1e-16_ohm_m2": 26.1, "resistivity_times_mean_free_path_along_worst_axis_1e-16_ohm_m2": 26.5, "spin_polarisation_of_current_percent": 6}, "structure": {"cell": {"a": 3.698, "c": 9.501}, "sites": [["Ca", "1a", 0, 0, 0], ["Ca", "1b", 0.5, 0.5, 0.3304], ["Y", "1a", 0, 0, 0.6286], ["Ag", "1b", 0.5, 0.5, 0.796]], "relaxed_in": "r²SCAN", "starting_structure": "a calculated one from the Alexandria database"}, "ground_state": {"method": "r²SCAN", "program": "dft", "energy_above_hull_meV_per_atom": 56, "magnetic_order": "ferromagnetic", "kind_of_order_is_decided_in_this_method": false}, "notes_on_the_results": {"notes": ["The plasma frequency is 2.99 eV in the ab plane and 2.76 along c, with a root mean square of 2.92.", "The resistivity times λ is 26.5 × 10⁻¹⁶ Ω m² in the ab plane and 26.1 along c, with a harmonic mean of 26.4.", "The mean plasma frequency is 2.12 eV for the majority spin and 2.00 eV for the minority spin, which add in squares. In these sums the two spins have 0.36 and 0.21 states per eV and atom, with root-mean-square velocities of 3.95 and 4.86 × 10⁵ m/s. With one relaxation time, the current's spin polarisation is 6%, in favour of the majority spin.", "The remaining notes are on the crystal's structure and ground state.", "The magnetic order is undecided, since a rougher run with opposed spins, which are slight within the atomic spheres, ended near or below parallel spins and wasn't followed up."]}, "run_times": {"this_property": ["r²SCAN single point with band energies, 3 runs (4 atoms, 1,620 k-points, spin-polarised): from 25 s (bands at 72 k-points) to 35 s (bands at 320 k-points) on 16 vCPUs, summing to 85 s.", "BoltzTraP2, band interpolation and Boltzmann transport, 2 runs (4 atoms): 6 s (8 bands, 72 irreducible k-points) and 7 s (9 bands, 164 irreducible k-points) on 4 vCPUs (AMD EPYC).", "Together these used 24 vCPU-minutes."]}}